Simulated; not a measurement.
{"formula": "Mg2OS", "space_group": "Pmmn", "property": "lattice thermal conductivity", "of": {"temperature_K": 300}, "method": {"name": "the phonons' Boltzmann equation with three-phonon, four-phonon and isotope scattering, and wave-like tunnelling between branches, on forces from r²SCAN", "program": "The DFT code, phono3py 4.13 and FourPhonon 1.3, with our own scripts for the force constants", "known_error": "In our test of r²SCAN near 300 K on 44 crystals that are bonded in three dimensions, it lay typically 13% above single crystals' measured values and 50% above polycrystals', and one in ten was off by a factor of 2."}, "notes": ["The crystal is taken as perfectly ordered, and any mixing of its elements on one kind of site, as in a solid solution, would usually lower the conductivity, and greatly if their masses differ widely.", "The conductivity is a mean over directions, for the perfect lattice as it is at 0 K, whether or not that survives to this temperature.", "The force constants were fitted to the forces in 140 randomly displaced supercells, with Born charges found by perturbation theory with r²SCAN.", "The strongest bonds set the cubic forces' share, which says little of a loosely held atom.", "The carriers' medians are weighted by the heat that each mode carries, and that of the free path needn't be the product of the other two. These medians follow whichever modes still carry the heat, so more scattering can raise them.", "Branches are counted from the lowest at each wavevector.", "The phonons' mesh has 1,365 wavevectors, and a listed mode's share of the heat is that of all its equivalent wavevectors together. The modes nearest Γ also stand for the longer waves that the mesh misses, so their shares, and those of the lowest frequencies, depend on the mesh.", "Tunnelling between branches is in the conductivity, and is left out of the shares of the heat and of the medians.", "The grains' walls are taken to scatter every phonon. The values by axis within one grain have the bulk crystal's tunnelling.", "An element's sites are numbered in the order in which the structure lists them.", "Wavevectors q are in the reciprocal axes of the conventional cell.", "The remaining notes are on the crystal's structure and ground state.", "The gap in r²SCAN is typically 20 to 30% too narrow, by our tests."], "values": {"conductivity_W_per_m_K": 8.8, "conductivity_by_axis_W_per_m_K": {"a": 8.1, "b": 12, "c": 6.3}, "isotopically_pure_conductivity_W_per_m_K": 9.1, "conductivity_in_100_nm_grains_W_per_m_K": 6.7, "conductivity_by_axis_within_one_100_nm_grain_W_per_m_K": {"a": 6.5, "b": 9.4, "c": 4.2}, "frequency_below_which_heat_is_carried_in_100_nm_grains_cm-1": {"50%": 168, "90%": 406}, "percent_of_heat_by_the_lowest_three_branches_in_100_nm_grains": 43, "lattice_thermal_diffusivity_mm2_per_s": 3.6, "isochoric_heat_capacity_MJ_per_m3_K": 2.44, "heat_carriers": {"median_free_path_nm": 11, "median_speed_km_per_s": 3.8, "median_lifetime_ps": 3.1, "percent_of_heat_capacity_that_carries_half_the_heat": 3.1}, "frequency_below_which_heat_is_carried_cm-1": {"50%": 129, "90%": 383}, "percent_of_heat_by_frequency_cm-1": {"0 to 50": 19, "50 to 100": 21, "100 to 150": 16, "150 to 200": 12, "200 to 250": 9, "250 to 300": 6, "300 to 350": 5, "350 to 400": 5, "400 to 450": 3, "450 to 500": 2, "over 500": 3}, "percent_of_heat_by_branch": {"1": 18, "2": 17, "3": 19, "4": 6, "5": 4, "6": 4, "7 to 24": 32}, "modes_that_carry_the_most_heat": [{"branch": 2, "at": "q = (0, 0, 1/7)", "equivalent_wavevectors": 2, "frequency_cm-1": 32, "speed_km_per_s": 5.3, "lifetime_ps": 91, "percent_of_heat": 2.9}, {"branch": 1, "at": "q = (0, 1/13, 0)", "equivalent_wavevectors": 2, "frequency_cm-1": 34, "speed_km_per_s": 5.3, "lifetime_ps": 82, "percent_of_heat": 2.9}, {"branch": 3, "at": "q = (0, 1/13, 1/7)", "equivalent_wavevectors": 4, "frequency_cm-1": 76, "speed_km_per_s": 8.4, "lifetime_ps": 17, "percent_of_heat": 2.4}, {"branch": 1, "at": "q = (1/15, 1/13, 0)", "equivalent_wavevectors": 4, "frequency_cm-1": 40, "speed_km_per_s": 4.7, "lifetime_ps": 40, "percent_of_heat": 1.8}, {"branch": 3, "at": "q = (1/15, 0, 0)", "equivalent_wavevectors": 2, "frequency_cm-1": 45, "speed_km_per_s": 7.0, "lifetime_ps": 27, "percent_of_heat": 1.6}, {"branch": 3, "at": "q = (0, 1/13, 0)", "equivalent_wavevectors": 2, "frequency_cm-1": 56, "speed_km_per_s": 8.5, "lifetime_ps": 16, "percent_of_heat": 1.4}, {"branch": 3, "at": "q = (0, 0, 1/7)", "equivalent_wavevectors": 2, "frequency_cm-1": 48, "speed_km_per_s": 7.8, "lifetime_ps": 18, "percent_of_heat": 1.3}, {"branch": 2, "at": "q = (1/15, 1/13, 0)", "equivalent_wavevectors": 4, "frequency_cm-1": 42, "speed_km_per_s": 4.4, "lifetime_ps": 31, "percent_of_heat": 1.3}], "heat_capacity_weighted_anharmonic_linewidth_percent_of_frequency": 1.7, "cubic_forces_at_classical_thermal_displacements_percent_of_harmonic": 14, "four_phonon_percent_of_heat_carrying_phonons_scattering": 13, "tunnelling_percent_of_conductivity": 5}, "structure": {"origin_choice": 2, "cell": {"a": 3.526, "b": 3.994, "c": 7.872}, "sites": [["Mg", "2a", 0.25, 0.25, 0.1596], ["Mg", "2b", 0.25, 0.75, 0.4419], ["O", "2a", 0.25, 0.25, 0.4185], ["S", "2a", 0.25, 0.25, 0.8363]], "relaxed_in": "r²SCAN", "starting_structure": "a calculated one from the Alexandria database"}, "ground_state": {"method": "r²SCAN", "program": "dft", "energy_above_hull_meV_per_atom": 68, "magnetic_order": "none"}, "notes_on_the_results": {"notes": ["The conductivity would be 19% higher without four-phonon scattering, and 1% lower in the relaxation-time approximation.", "Our own correction for the longest sound waves, which phono3py's mesh samples poorly, gives 9% of the conductivity.", "Tunnelling isn't calculated again for the mean values without four-phonon scattering, with one isotope of each element and in grains, but is held at 0.40 W/(m K).", "By the fitted force constants, the lowest optical mode at Γ is 119 cm⁻¹, moving the atoms mostly along a, with 77% of its kinetic energy on Mg (45% on Mg2 and 33% on Mg1), 12% on O and 11% on S; and the lowest mode of the waves that double the cell, at q = (0, 0, 1/2), is 71 cm⁻¹, moving the atoms mostly along a, with 64% of its kinetic energy on Mg (53% on Mg2 and 11% on Mg1), 25% on O and 10% on S.", "A separate calculation of its harmonic spectrum, by frozen waves, found no imaginary mode at its own wavevectors."]}, "run_times": {"this_property": ["Drawing of randomly displaced supercells: 1 s on 4 vCPUs (Intel Xeon).", "r²SCAN single point, 144 runs: from 8 s (24 atoms, 12 k-points) to 23 s (40 atoms, 12 k-points) on 4 vCPUs (AMD EPYC), summing to 32 min.", "r²SCAN DFPT permittivity and Born charges with their ground state (8 atoms, 80 k-points, further k-points of its own for the field's response): 27 s on 4 vCPUs (AMD EPYC).", "phono3py and FourPhonon, phonon Boltzmann transport with three-phonon scattering and randomly sampled four-phonon processes, after a fit of force constants to given forces (8 atoms, 1,365 three-phonon q-points): 3.4 min on 16 vCPUs (AMD EPYC).", "Together these used 3.1 vCPU-hours."]}}